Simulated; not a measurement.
{"formula": "Na2CrCl6", "space_group": "P2_1/c", "property": "refractive index and optical absorption", "method": {"name": "r²SCAN+U by independent particles, moved to HSE06's gap, without excitons, local fields, phonons or spin–orbit coupling", "program": "dft", "known_error": "We have no test on magnets, and in our tests on 54 other crystals with direct gaps over 1.2 eV, it missed the refractive index measured below the gap by 3% on average."}, "notes": ["HSE06 can hold up moments and open a false gap in a compound that is really a metal, as many with one d electron or a mixed valence are.", "The onsets share the error of HSE06's gap. In our tests on 44 magnetic insulators of 3d metals, HSE06 missed the measured gap, mostly an edge of absorption, by 0.7 eV on average, and was usually too wide.", "Coordinates of k are in the reciprocal axes of the conventional cell.", "The remaining notes are on the crystal's structure and ground state.", "In our tests on five chlorides and bromides, the gap in r²SCAN with a U was up to 1.5 eV too narrow.", "r²SCAN+U can choose the wrong magnetic order, or give one to a crystal that really has none."], "caution": "Some of these results are doubtful; see the notes after them.", "structure": {"cell": {"a": 6.56, "b": 6.883, "c": 10.868, "beta": 122.08}, "sites": [["Na", "4e", 0.3156, 0.1063, 0.7774], ["Cr", "2a", 0, 0, 0], ["Cl", "4e", 0.1002, 0.0244, 0.2364], ["Cl", "4e", 0.2138, 0.7176, 0.0547], ["Cl", "4e", 0.3451, 0.1793, 0.0596]], "relaxed_in": "r²SCAN+U (U = 1 eV on Cr)", "starting_structure": "a calculated one from the Alexandria database"}, "values": {"refractive_index_at_long_wavelengths": 2.33, "electronic_permittivity": 5.42, "refractive_index_at_589_nm": 1.11, "refractive_index_at_589_nm_by_polarisation": {"nearly perpendicular to the ab plane": 0.9, "along b": 1.1, "at 8° from a": 1.4}, "birefringence_at_long_wavelengths": 0.411, "birefringence_at_589_nm": 0.501, "abbe_number": null, "onset_of_direct_absorption_at_1_per_μm_eV": 1.28, "onset_above_band_gap_eV": 0.0, "onset_of_direct_absorption_at_10_per_μm_eV": 1.33, "direct_absorption_at_589_nm_per_μm": 8.7, "efficiency_of_an_ideal_solar_cell_0.5_μm_thick_by_direct_absorption_percent": 30.7}, "ground_state": {"method": "r²SCAN+U", "program": "dft", "energy_above_hull_meV_per_atom": 76, "magnetic_order": "ferromagnetic"}, "notes_on_the_results": {"notes": ["Every transition is moved up by 1.01 eV, which makes the least direct gap 1.28 eV, as in HSE06. That is also its band gap.", "The transition across r²SCAN+U's least direct gap, at a point near k = (0.05, 0, −0.17), is weak: its Kane energy 2|p|²/m is 0.03 eV, as a mean over polarisations. The first transition at that point whose mean Kane energy is 1 eV or more lies 2.52 eV higher. But absorption is strong just above that gap, so the transition across the least direct gap doesn't describe the edge.", "The polarisations' onsets lie close together: their spread, from where one reaches 1 per μm to where all do, is 0.03 eV.", "Up to 8 eV, the mean ε₂, smoothed by 0.1 eV, has peaks of 9.6 at 1.5 eV, 2.6 at 4.1 eV, 3.4 at 5.8 eV and 1.7 at 7.3 eV.", "Light of 589 nm lies above the direct gap, so the index there is the real part of a complex one, which we haven't tested and which can change fast with the wavelength. The mean index rises by 0.6285 from 656 to 486 nm, for an Abbe number of 0.2, which doesn't count, since the crystal absorbs at or near those wavelengths.", "Sunlight (AM1.5G) offers 36.2 mA/cm² above the band gap of 1.28 eV, of which a film 500 nm thick on a mirror, with no reflection at its front, absorbs 33.8. With only the radiative loss of a perfect absorber with that gap, a film's efficiency would be 30.7%. That is as uncertain as the absorption near the edge.", "The shift exceeds the gap that it corrects, so the strength of the absorption near the edge is uncertain. Where that absorption is strong, the index is uncertain too, even at long wavelengths. In a magnet one shift for all transitions is crude, and those within an ion's own shell, which colour many such crystals, are missing."]}, "run_times": {"this_property": ["HSE06 single point with band energies (18 atoms, 24 k-points, bands at 7 k-points, spin-polarised): 92 s on 16 vCPUs (Intel Xeon).", "r²SCAN+U single point with independent-particle optics (18 atoms, 128 k-points, 164 bands, k·p interpolation between the k-points, spin-polarised): 3.0 min on 16 vCPUs (Intel Xeon).", "r²SCAN+U single point with independent-particle optics (18 atoms, 128 k-points, 1 k-point for the optics, 33 empty bands, spin-polarised): 68 s on 16 vCPUs (Intel Xeon).", "Together these used 90 vCPU-minutes."]}}